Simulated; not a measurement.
{"formula": "Ti2InS", "space_group": "R3m", "property": "plasma frequency and Fermi velocity", "method": {"name": "r²SCAN", "program": "The DFT code and BoltzTraP2 26.3.1", "known_error": "In our tests on 28 metals, its plasma frequencies missed the measured ones by 13% in the median and were mostly too high, most of all in the magnets Fe and FeSn, at 1.7 and 2.6 times the measured."}, "notes": ["BoltzTraP2 interpolated the bands from 319 irreducible k-points. The sums over the Fermi surface are at 300 K, without spin–orbit coupling. The plasma frequency is Drude's, unscreened. All electrons are taken to have one mean free path λ, which isn't calculated. Correlations that make electrons heavier are left out."], "values": {"plasma_frequency_eV": 3.17, "rms_fermi_velocity_1e5_m_per_s": 2.98, "resistivity_times_mean_free_path_1e-16_ohm_m2": 15.8, "lowest_plasma_frequency_eV": 1.9, "highest_plasma_frequency_eV": 3.64, "resistivity_times_mean_free_path_along_best_axis_1e-16_ohm_m2": 12.3, "resistivity_times_mean_free_path_along_worst_axis_1e-16_ohm_m2": 35.5}, "structure": {"cell": {"a": 3.364, "c": 21.654}, "sites": [["Ti", "3a", 0, 0, 0], ["Ti", "3a", 0, 0, 0.2102], ["In", "3a", 0, 0, 0.4374], ["S", "3a", 0, 0, 0.6053]], "relaxed_in": "r²SCAN", "starting_structure": "a calculated one from the Alexandria database"}, "ground_state": {"method": "r²SCAN", "program": "dft", "energy_above_hull_meV_per_atom": 80, "magnetic_order": "none"}, "notes_on_the_results": {"notes": ["The plasma frequency is 3.64 eV in the ab plane and 1.90 along c, with a root mean square of 3.17. On their own k-mesh, these sums have 0.77 states per eV and atom at the Fermi level.", "The resistivity times λ is 12.3 × 10⁻¹⁶ Ω m² in the ab plane and 35.5 along c, with a harmonic mean of 15.8."]}, "run_times": {"this_property": ["r²SCAN single point with band energies, 3 runs (4 atoms, 722 k-points): from 10 s (bands at 132 k-points) to 20 s (bands at 320 k-points) on 4 vCPUs (AMD EPYC), summing to 44 s.", "BoltzTraP2, band interpolation and Boltzmann transport, 2 runs (4 atoms, 5 bands): 3 s (132 irreducible k-points) and 5 s (319 irreducible k-points) on 4 vCPUs (AMD EPYC).", "Together these used 3.5 vCPU-minutes."]}}